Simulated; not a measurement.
{"material": "amorphous Ta₀.₇Mg₀.₃O₂.₀₅ on GaN", "family": "amorphous insulators on GaN and silicon carbide", "design": {"channel": "GaN", "host": "Ta", "guest": "Mg", "share": 0.3, "nitrogen": 0}, "what": "one periodic stack of amorphous Ta₀.₇Mg₀.₃O₂.₀₅ and GaN(0001), with two interfaces", "formula": "Ga120Mg11Ta26H18N120O85", "method": "Quenched from the melt with the learned potential PET-MAD, and partly relaxed in r²SCAN with the channel's inner planes held. The barriers use this stack's line-up, HSE06 edges for the channel, and dielectric-dependent PBE0 edges for the vibrating glass. The channel is two mirrored halves, whose backs are capped with hydrogen and face each other across a gap.", "check_against_measurements": {"summary": "Barriers for holes were compared with 18 photoemission values from three groups, mostly of simple oxides on GaN. A change of insulator within one group's values was 0.63 eV off, against 1.03 eV for predicting no change, but among the metal oxides alone it was hardly better than predicting no change. Barriers for electrons failed the same check (1.6 eV off, no better than no change), and oxynitrides, the interface's own dipole and the other properties are unchecked.", "properties": {"barrier for holes": {"bar": "missed, with an error in a change of 0.63 eV, where 0.5 was allowed and predicting no change gives 1.03", "least_change_taken_as_resolved": "0.65 eV"}}, "failed": {"barrier for electrons": "an error in a change of 1.63 eV, against a bar of 0.50 and 1.60 for predicting no change"}}, "known_limit": "Against 12 measured cases on GaN and SiC, ten of this method's conduction edges were within about 0.8 eV, as often high as low. MgO's was about 3 eV too low, and that of an oxide of Al and Ti 1.5 eV too high. So a change in the barrier for electrons between insulators was no better than predicting none.", "caveats": ["By our own rule, a cell is partly crystallised if its cations' strongest Bragg peak is over half a perfect crystal's. Glassy ones have 0.15 to 0.4 of it, and some lie between.", "The hybrid's gaps of these glasses can miss those of real films by about 2 eV either way. Silica's is 9.9 eV against a measured 8.9 (Afanas'ev and Stesmans, 2000), and MgO's barriers on GaN are 2.3 eV for holes and 0.1 for electrons, against a measured 1.2 and 2.8 (Supardan and colleagues, 2019)."], "against_photoemission": "This very pair wasn't compared. In the check's Ta₂O₅ on GaN, the insulator's conduction edge over the channel's valence edge is 0.78 eV above one group's measured value, and the barrier for holes is 0.44 eV above one group's measured value. This design may miss by another amount.", "quench_ps": 13.8, "partly_crystallised": false, "strongest_bragg_peak_of_the_cations": 0.313, "barriers_ev": {"electrons": 1.282, "holes": 1.532}, "r2scan_gap_at_one_k_point_ev": 2.085, "largest_force_left_ev_angstrom": 0.064, "structure_from_learned_potential": {"lattice_angstrom": [[9.567, 5.524, 0.0], [-9.567, 5.524, 0.0], [0.0, 0.0, 46.731]], "sites_fractional": [["Ga", 0.0024, 0.5029, 0.5989], ["Ga", 0.1669, 0.8326, 0.6001], ["Ga", 0.0021, 0.0066, 0.6015], ["Ga", 0.1713, 0.3385, 0.5987], ["Ga", 0.3364, 0.6691, 0.5983], ["Ga", 0.3375, 0.1674, 0.5998], ["Ga", 0.5012, 0.5001, 0.5989], ["Ga", 0.6677, 0.8357, 0.5978], ["Ga", 0.4999, 0.0011, 0.5982], ["Ga", 0.6705, 0.3374, 0.6021], ["Ga", 0.8322, 0.6675, 0.6024], ["Ga", 0.8335, 0.1689, 0.5994], ["N", 0.1696, 0.6692, 0.5858], ["N", 0.332, 0.9995, 0.586], ["N", 0.1713, 0.1702, 0.5871], ["N", 0.3355, 0.5024, 0.5855], ["N", 0.5015, 0.8355, 0.585], ["N", 0.5021, 0.3334, 0.5864], ["N", 0.6673, 0.6678, 0.5864], ["N", 0.8356, 0.0027, 0.5863], ["N", 0.6672, 0.169, 0.5868], ["N", 0.8358, 0.5038, 0.5866], ["N", 0.0007, 0.8376, 0.5884], ["N", 0.0027, 0.3357, 0.5861], ["Ga", 0.1669, 0.6671, 0.5444], ["Ga", 0.3328, 0.9997, 0.5445], ["Ga", 0.1674, 0.1667, 0.545], ["Ga", 0.3337, 0.5003, 0.5442], ["Ga", 0.5001, 0.8335, 0.5439], ["Ga", 0.5006, 0.333, 0.5449], ["Ga", 0.6672, 0.6665, 0.5448], ["Ga", 0.8341, 0.0006, 0.5446], ["Ga", 0.6669, 0.1677, 0.5449], ["Ga", 0.8331, 0.5005, 0.5452], ["Ga", 0.9996, 0.8336, 0.5458], ["Ga", 0.0004, 0.3339, 0.5445], ["N", 0.0, 0.5, 0.5311], ["N", 0.1667, 0.8333, 0.5311], ["N", 0.0, 0.0, 0.5311], ["N", 0.1667, 0.3333, 0.5311], ["N", 0.3333, 0.6667, 0.5311], ["N", 0.3333, 0.1667, 0.5311], ["N", 0.5, 0.5, 0.5311], ["N", 0.6667, 0.8333, 0.5311], ["N", 0.5, 0.0, 0.5311], ["N", 0.6667, 0.3333, 0.5311], ["N", 0.8333, 0.6667, 0.5311], ["N", 0.8333, 0.1667, 0.5311], ["Ga", 0.0, 0.5, 0.4892], ["Ga", 0.1667, 0.8333, 0.4892], ["Ga", 0.0, 0.0, 0.4892], ["Ga", 0.1667, 0.3333, 0.4892], ["Ga", 0.3333, 0.6667, 0.4892], ["Ga", 0.3333, 0.1667, 0.4892], ["Ga", 0.5, 0.5, 0.4892], ["Ga", 0.6667, 0.8333, 0.4892], ["Ga", 0.5, 0.0, 0.4892], ["Ga", 0.6667, 0.3333, 0.4892], ["Ga", 0.8333, 0.6667, 0.4892], ["Ga", 0.8333, 0.1667, 0.4892], ["N", 0.1667, 0.6667, 0.4755], ["N", 0.3333, 1.0, 0.4755], ["N", 0.1667, 0.1667, 0.4755], ["N", 0.3333, 0.5, 0.4755], ["N", 0.5, 0.8333, 0.4755], ["N", 0.5, 0.3333, 0.4755], ["N", 0.6667, 0.6667, 0.4755], ["N", 0.8333, 1.0, 0.4755], ["N", 0.6667, 0.1667, 0.4755], ["N", 0.8333, 0.5, 0.4755], ["N", 0.0, 0.8333, 0.4755], ["N", 1.0, 0.3333, 0.4755], ["Ga", 0.1667, 0.6667, 0.4337], ["Ga", 0.3333, 1.0, 0.4337], ["Ga", 0.1667, 0.1667, 0.4337], ["Ga", 0.3333, 0.5, 0.4337], ["Ga", 0.5, 0.8333, 0.4337], ["Ga", 0.5, 0.3333, 0.4337], ["Ga", 0.6667, 0.6667, 0.4337], ["Ga", 0.8333, 1.0, 0.4337], ["Ga", 0.6667, 0.1667, 0.4337], ["Ga", 0.8333, 0.5, 0.4337], ["Ga", 0.0, 0.8333, 0.4337], ["Ga", 1.0, 0.3333, 0.4337], ["N", 0.0, 0.5, 0.42], ["N", 0.1667, 0.8333, 0.42], ["N", 0.0, 0.0, 0.42], ["N", 0.1667, 0.3333, 0.42], ["N", 0.3333, 0.6667, 0.42], ["N", 0.3333, 0.1667, 0.42], ["N", 0.5, 0.5, 0.42], ["N", 0.6667, 0.8333, 0.42], ["N", 0.5, 0.0, 0.42], ["N", 0.6667, 0.3333, 0.42], ["N", 0.8333, 0.6667, 0.42], ["N", 0.8333, 0.1667, 0.42], ["Ga", 0.0, 0.5, 0.3781], ["Ga", 0.1667, 0.8333, 0.3781], ["Ga", 0.0, 0.0, 0.3781], ["Ga", 0.1667, 0.3333, 0.3781], ["Ga", 0.3333, 0.6667, 0.3781], ["Ga", 0.3333, 0.1667, 0.3781], ["Ga", 0.5, 0.5, 0.3781], ["Ga", 0.6667, 0.8333, 0.3781], ["Ga", 0.5, 0.0, 0.3781], ["Ga", 0.6667, 0.3333, 0.3781], ["Ga", 0.8333, 0.6667, 0.3781], ["Ga", 0.8333, 0.1667, 0.3781], ["N", 0.1667, 0.6667, 0.3644], ["N", 0.3333, 1.0, 0.3644], ["N", 0.1667, 0.1667, 0.3644], ["N", 0.3333, 0.5, 0.3644], ["N", 0.5, 0.8333, 0.3644], ["N", 0.5, 0.3333, 0.3644], ["N", 0.6667, 0.6667, 0.3644], ["N", 0.8333, 1.0, 0.3644], ["N", 0.6667, 0.1667, 0.3644], ["N", 0.8333, 0.5, 0.3644], ["N", 0.0, 0.8333, 0.3644], ["N", 1.0, 0.3333, 0.3644], ["H", 0.3333, 1.0, 0.3426], ["H", 0.1667, 0.1667, 0.3426], ["H", 0.3333, 0.5, 0.3426], ["H", 0.5, 0.8333, 0.3426], ["H", 0.6667, 0.6667, 0.3426], ["H", 0.6667, 0.1667, 0.3426], ["H", 0.8333, 0.5, 0.3426], ["H", 0.0, 0.8333, 0.3426], ["H", 1.0, 0.3333, 0.3426], ["Ga", 0.9982, 0.4992, 0.9997], ["Ga", 0.1635, 0.8304, 0.0008], ["Ga", 0.9976, 0.998, 0.0019], ["Ga", 0.1611, 0.3335, 0.9993], ["Ga", 0.33, 0.6654, 0.9981], ["Ga", 0.3313, 0.1722, 0.9992], ["Ga", 0.4991, 0.4981, 0.0002], ["Ga", 0.6624, 0.8295, 0.0008], ["Ga", 0.493, 0.9945, 0.0001], ["Ga", 0.6647, 0.3294, 0.0019], ["Ga", 0.8285, 0.6649, 0.9997], ["Ga", 0.8321, 0.1606, 0.9997], ["N", 0.1655, 0.6649, 0.0142], ["N", 0.3294, 0.0024, 0.0128], ["N", 0.1645, 0.1687, 0.0137], ["N", 0.3318, 0.4998, 0.0125], ["N", 0.4953, 0.8299, 0.0135], ["N", 0.4992, 0.3326, 0.0146], ["N", 0.6639, 0.6643, 0.0145], ["N", 0.8286, 0.9947, 0.0147], ["N", 0.6633, 0.1601, 0.0134], ["N", 0.8311, 0.4988, 0.0134], ["N", 0.9973, 0.8301, 0.0138], ["N", 0.9941, 0.3306, 0.0137], ["Ga", 0.167, 0.6662, 0.0555], ["Ga", 0.333, 0.0009, 0.0551], ["Ga", 0.1671, 0.1676, 0.0554], ["Ga", 0.3333, 0.5004, 0.0548], ["Ga", 0.4991, 0.8324, 0.0553], ["Ga", 0.4997, 0.3333, 0.0558], ["Ga", 0.6666, 0.6663, 0.0557], ["Ga", 0.8324, 0.9994, 0.0559], ["Ga", 0.6665, 0.1653, 0.0554], ["Ga", 0.8337, 0.5003, 0.0553], ["Ga", 0.9996, 0.8326, 0.0556], ["Ga", 0.9992, 0.333, 0.0553], ["N", 0.0, 0.5, 0.0693], ["N", 0.1667, 0.8333, 0.0693], ["N", 0.0, 0.0, 0.0693], ["N", 0.1667, 0.3333, 0.0693], ["N", 0.3333, 0.6667, 0.0693], ["N", 0.3333, 0.1667, 0.0693], ["N", 0.5, 0.5, 0.0693], ["N", 0.6667, 0.8333, 0.0693], ["N", 0.5, 0.0, 0.0693], ["N", 0.6667, 0.3333, 0.0693], ["N", 0.8333, 0.6667, 0.0693], ["N", 0.8333, 0.1667, 0.0693], ["Ga", 0.0, 0.5, 0.1112], ["Ga", 0.1667, 0.8333, 0.1112], ["Ga", 0.0, 0.0, 0.1112], ["Ga", 0.1667, 0.3333, 0.1112], ["Ga", 0.3333, 0.6667, 0.1112], ["Ga", 0.3333, 0.1667, 0.1112], ["Ga", 0.5, 0.5, 0.1112], ["Ga", 0.6667, 0.8333, 0.1112], ["Ga", 0.5, 0.0, 0.1112], ["Ga", 0.6667, 0.3333, 0.1112], ["Ga", 0.8333, 0.6667, 0.1112], ["Ga", 0.8333, 0.1667, 0.1112], ["N", 0.1667, 0.6667, 0.1249], ["N", 0.3333, 1.0, 0.1249], ["N", 0.1667, 0.1667, 0.1249], ["N", 0.3333, 0.5, 0.1249], ["N", 0.5, 0.8333, 0.1249], ["N", 0.5, 0.3333, 0.1249], ["N", 0.6667, 0.6667, 0.1249], ["N", 0.8333, 1.0, 0.1249], ["N", 0.6667, 0.1667, 0.1249], ["N", 0.8333, 0.5, 0.1249], ["N", 0.0, 0.8333, 0.1249], ["N", 1.0, 0.3333, 0.1249], ["Ga", 0.1667, 0.6667, 0.1667], ["Ga", 0.3333, 1.0, 0.1667], ["Ga", 0.1667, 0.1667, 0.1667], ["Ga", 0.3333, 0.5, 0.1667], ["Ga", 0.5, 0.8333, 0.1667], ["Ga", 0.5, 0.3333, 0.1667], ["Ga", 0.6667, 0.6667, 0.1667], ["Ga", 0.8333, 1.0, 0.1667], ["Ga", 0.6667, 0.1667, 0.1667], ["Ga", 0.8333, 0.5, 0.1667], ["Ga", 0.0, 0.8333, 0.1667], ["Ga", 1.0, 0.3333, 0.1667], ["N", 0.0, 0.5, 0.1804], ["N", 0.1667, 0.8333, 0.1804], ["N", 0.0, 0.0, 0.1804], ["N", 0.1667, 0.3333, 0.1804], ["N", 0.3333, 0.6667, 0.1804], ["N", 0.3333, 0.1667, 0.1804], ["N", 0.5, 0.5, 0.1804], ["N", 0.6667, 0.8333, 0.1804], ["N", 0.5, 0.0, 0.1804], ["N", 0.6667, 0.3333, 0.1804], ["N", 0.8333, 0.6667, 0.1804], ["N", 0.8333, 0.1667, 0.1804], ["Ga", 0.0, 0.5, 0.2223], ["Ga", 0.1667, 0.8333, 0.2223], ["Ga", 0.0, 0.0, 0.2223], ["Ga", 0.1667, 0.3333, 0.2223], ["Ga", 0.3333, 0.6667, 0.2223], ["Ga", 0.3333, 0.1667, 0.2223], ["Ga", 0.5, 0.5, 0.2223], ["Ga", 0.6667, 0.8333, 0.2223], ["Ga", 0.5, 0.0, 0.2223], ["Ga", 0.6667, 0.3333, 0.2223], ["Ga", 0.8333, 0.6667, 0.2223], ["Ga", 0.8333, 0.1667, 0.2223], ["N", 0.1667, 0.6667, 0.236], ["N", 0.3333, 1.0, 0.236], ["N", 0.1667, 0.1667, 0.236], ["N", 0.3333, 0.5, 0.236], ["N", 0.5, 0.8333, 0.236], ["N", 0.5, 0.3333, 0.236], ["N", 0.6667, 0.6667, 0.236], ["N", 0.8333, 1.0, 0.236], ["N", 0.6667, 0.1667, 0.236], ["N", 0.8333, 0.5, 0.236], ["N", 0.0, 0.8333, 0.236], ["N", 1.0, 0.3333, 0.236], ["H", 0.3333, 1.0, 0.2578], ["H", 0.1667, 0.1667, 0.2578], ["H", 0.3333, 0.5, 0.2578], ["H", 0.5, 0.8333, 0.2578], ["H", 0.6667, 0.6667, 0.2578], ["H", 0.6667, 0.1667, 0.2578], ["H", 0.8333, 0.5, 0.2578], ["H", 0.0, 0.8333, 0.2578], ["H", 1.0, 0.3333, 0.2578], ["O", 0.8151, 0.6641, 0.6409], ["Ta", 0.5088, 0.8403, 0.6609], ["O", 0.7575, 0.4203, 0.8112], ["O", 0.1886, 0.6702, 0.9148], ["O", 0.3266, 0.7171, 0.8078], ["O", 0.2069, 0.8248, 0.8386], ["O", 0.717, 0.0273, 0.9118], ["O", 0.0178, 0.5292, 0.6381], ["O", 0.1767, 0.9859, 0.6873], ["O", 0.6486, 0.8001, 0.9615], ["O", 0.4634, 0.9322, 0.738], ["O", 0.3755, 0.255, 0.9077], ["O", 0.5801, 0.8827, 0.783], ["Ta", 0.5241, 0.3333, 0.9386], ["O", 0.2606, 0.0808, 0.8622], ["Ta", 0.3042, 0.0147, 0.8278], ["O", 0.346, 0.4446, 0.7936], ["O", 0.477, 0.9679, 0.6376], ["Ta", 0.59, 0.0772, 0.7171], ["O", 0.1982, 0.7955, 0.7601], ["O", 0.148, 0.355, 0.9605], ["Ta", 0.8699, 0.4395, 0.8832], ["O", 0.8371, 0.5407, 0.7488], ["O", 0.4705, 0.4764, 0.6378], ["Ta", 0.0105, 0.2103, 0.659], ["Ta", 0.0583, 0.0573, 0.7779], ["Ta", 0.3585, 0.5007, 0.6669], ["O", 0.2993, 0.6255, 0.7575], ["O", 0.6527, 0.8412, 0.6375], ["O", 0.5293, 0.4992, 0.9608], ["O", 0.1089, 0.2322, 0.7865], ["Ta", 0.1739, 0.6314, 0.8346], ["Mg", 0.9813, 0.6642, 0.9411], ["O", 0.4962, 0.4194, 0.7419], ["Mg", 0.3914, 0.5566, 0.8833], ["O", 0.0086, 0.6267, 0.6881], ["O", 0.1783, 0.3517, 0.7363], ["Ta", 0.0204, 0.9736, 0.7103], ["O", 0.5727, 0.6613, 0.9023], ["Mg", 0.8323, 0.5146, 0.6609], ["O", 0.8157, 0.1288, 0.9607], ["Ta", 0.4743, 0.4288, 0.8163], ["O", 0.1681, 0.0199, 0.8042], ["Mg", 0.2145, 0.2594, 0.9311], ["O", 0.6471, 0.4934, 0.9179], ["O", 0.0714, 0.1658, 0.6957], ["Ta", 0.1955, 0.4477, 0.7728], ["Ta", 0.6263, 0.0347, 0.8792], ["O", 0.4784, 0.1163, 0.6877], ["Ta", 0.3784, 0.8246, 0.7746], ["O", 0.4526, 0.2498, 0.8182], ["Ta", 0.1365, 0.487, 0.9333], ["O", 0.1745, 0.3542, 0.6401], ["O", 0.6091, 0.2467, 0.7345], ["Ta", 0.6584, 0.4311, 0.7306], ["O", 0.3464, 0.2245, 0.9607], ["O", 0.9418, 0.0507, 0.7412], ["O", 0.992, 0.012, 0.9635], ["O", 0.9871, 0.5184, 0.8516], ["Mg", 0.5153, 0.3312, 0.6623], ["O", 0.6943, 0.4023, 0.8679], ["O", 0.6749, 0.4657, 0.6916], ["O", 0.7544, 0.175, 0.8065], ["Ta", 0.1504, 0.6491, 0.6663], ["Ta", 0.3767, 0.0898, 0.8934], ["O", 0.7676, 0.1373, 0.7326], ["Mg", 0.6398, 0.2609, 0.8368], ["O", 0.3531, 0.1448, 0.6396], ["O", 0.9859, 0.3665, 0.758], ["O", 0.8743, 0.9911, 0.799], ["O", 0.181, 0.0923, 0.745], ["O", 0.7587, 0.2146, 0.8687], ["Ta", 0.3188, 0.9938, 0.6648], ["O", 0.01, 0.5158, 0.9606], ["O", 0.2451, 0.9577, 0.9172], ["Ta", 0.9691, 0.2368, 0.7276], ["O", 0.562, 0.1941, 0.914], ["Ta", 0.3115, 0.8344, 0.9364], ["O", 0.258, 0.4467, 0.9121], ["O", 0.6391, 0.5673, 0.7989], ["O", 0.9441, 0.2915, 0.6911], ["O", 0.6754, 0.3542, 0.6402], ["Ta", 0.8833, 0.025, 0.9344], ["Mg", 0.7277, 0.7435, 0.6638], ["O", 0.3315, 0.8232, 0.6806], ["O", 0.4723, 0.971, 0.9599], ["O", 0.9199, 0.7844, 0.7856], ["O", 0.9987, 0.617, 0.7981], ["O", 0.6523, 0.9372, 0.8481], ["Mg", 0.9013, 0.3797, 0.7965], ["O", 0.3481, 0.6669, 0.6382], ["Mg", 0.6654, 0.562, 0.8775], ["O", 0.8587, 0.1908, 0.6383], ["O", 0.1856, 0.8265, 0.6401], ["O", 0.8291, 0.8433, 0.9189], ["O", 0.1626, 0.8148, 0.9611], ["O", 0.6435, 0.2962, 0.9626], ["Ta", 0.8227, 0.6144, 0.8131], ["O", 0.4864, 0.0799, 0.856], ["O", 0.4801, 0.4916, 0.8528], ["O", 0.3671, 0.3615, 0.6871], ["Ta", 0.7155, 0.9942, 0.8093], ["O", 0.8244, 0.668, 0.9601], ["O", 0.029, 0.1436, 0.9132], ["Ta", 0.675, 0.6815, 0.9363], ["O", 0.312, 0.673, 0.9583], ["O", 0.9744, 0.3866, 0.9097], ["Mg", 0.6525, 0.1285, 0.9436], ["O", 0.2132, 0.5303, 0.6827], ["O", 0.8655, 0.8837, 0.6886], ["Mg", 0.3063, 0.2834, 0.7269], ["O", 0.4427, 0.9311, 0.9005], ["O", 0.4027, 0.9822, 0.7969], ["O", 0.9054, 0.5937, 0.903], ["O", 0.1075, 0.4652, 0.8072], ["O", 0.0118, 0.0625, 0.6395], ["O", 0.2771, 0.6069, 0.8603], ["O", 0.9867, 0.8154, 0.7316], ["Ta", 0.0035, 0.7095, 0.7615], ["O", 0.515, 0.6747, 0.6796], ["O", 0.6243, 0.9772, 0.687], ["O", 0.8113, 0.6746, 0.8479]]}, "structure_after_r2scan": {"lattice_angstrom": [[9.567, 5.524, 0.0], [-9.567, 5.524, 0.0], [0.0, 0.0, 46.731]], "sites_fractional": [["Ga", 0.0021, 0.5024, 0.599], ["Ga", 0.1667, 0.8315, 0.6004], ["Ga", 0.0013, 0.0051, 0.6016], ["Ga", 0.1704, 0.3369, 0.599], ["Ga", 0.3357, 0.668, 0.5989], ["Ga", 0.3367, 0.1658, 0.6], ["Ga", 0.5006, 0.5001, 0.5991], ["Ga", 0.6673, 0.8339, 0.599], ["Ga", 0.4999, 0.9996, 0.5991], ["Ga", 0.6704, 0.3378, 0.6029], ["Ga", 0.8331, 0.6686, 0.6019], ["Ga", 0.8333, 0.1682, 0.5998], ["N", 0.1696, 0.6684, 0.5859], ["N", 0.3325, 0.9983, 0.5863], ["N", 0.1708, 0.1693, 0.5872], ["N", 0.3344, 0.5014, 0.5858], ["N", 0.5013, 0.8343, 0.5856], ["N", 0.5018, 0.3333, 0.5869], ["N", 0.6665, 0.6672, 0.5865], ["N", 0.8342, 0.0012, 0.5867], ["N", 0.6667, 0.1688, 0.5875], ["N", 0.8353, 0.5027, 0.5868], ["N", 0.002, 0.838, 0.5881], ["N", 0.0024, 0.3349, 0.5863], ["Ga", 0.167, 0.6671, 0.5445], ["Ga", 0.3329, 0.9995, 0.5447], ["Ga", 0.1673, 0.1667, 0.5451], ["Ga", 0.3336, 0.5002, 0.5443], ["Ga", 0.5002, 0.8335, 0.5443], ["Ga", 0.5008, 0.3331, 0.5451], ["Ga", 0.667, 0.6666, 0.5448], ["Ga", 0.8337, 0.0002, 0.5449], ["Ga", 0.6667, 0.1677, 0.5453], ["Ga", 0.8329, 0.5002, 0.5453], ["Ga", 1.0, 0.8339, 0.5457], ["Ga", 0.0003, 0.3338, 0.5446], ["N", 0.0, 0.5, 0.5311], ["N", 0.1667, 0.8333, 0.5311], ["N", 0.0, 0.0, 0.5311], ["N", 0.1667, 0.3333, 0.5311], ["N", 0.3333, 0.6667, 0.5311], ["N", 0.3333, 0.1667, 0.5311], ["N", 0.5, 0.5, 0.5311], ["N", 0.6667, 0.8333, 0.5311], ["N", 0.5, 0.0, 0.5311], ["N", 0.6667, 0.3333, 0.5311], ["N", 0.8333, 0.6667, 0.5311], ["N", 0.8333, 0.1667, 0.5311], ["Ga", 0.0, 0.5, 0.4892], ["Ga", 0.1667, 0.8333, 0.4892], ["Ga", 0.0, 0.0, 0.4892], ["Ga", 0.1667, 0.3333, 0.4892], ["Ga", 0.3333, 0.6667, 0.4892], ["Ga", 0.3333, 0.1667, 0.4892], ["Ga", 0.5, 0.5, 0.4892], ["Ga", 0.6667, 0.8333, 0.4892], ["Ga", 0.5, 0.0, 0.4892], ["Ga", 0.6667, 0.3333, 0.4892], ["Ga", 0.8333, 0.6667, 0.4892], ["Ga", 0.8333, 0.1667, 0.4892], ["N", 0.1667, 0.6667, 0.4755], ["N", 0.3333, 1.0, 0.4755], ["N", 0.1667, 0.1667, 0.4755], ["N", 0.3333, 0.5, 0.4755], ["N", 0.5, 0.8333, 0.4755], ["N", 0.5, 0.3333, 0.4755], ["N", 0.6667, 0.6667, 0.4755], ["N", 0.8333, 1.0, 0.4755], ["N", 0.6667, 0.1667, 0.4755], ["N", 0.8333, 0.5, 0.4755], ["N", 0.0, 0.8333, 0.4755], ["N", 1.0, 0.3333, 0.4755], ["Ga", 0.1667, 0.6667, 0.4337], ["Ga", 0.3333, 1.0, 0.4337], ["Ga", 0.1667, 0.1667, 0.4337], ["Ga", 0.3333, 0.5, 0.4337], ["Ga", 0.5, 0.8333, 0.4337], ["Ga", 0.5, 0.3333, 0.4337], ["Ga", 0.6667, 0.6667, 0.4337], ["Ga", 0.8333, 1.0, 0.4337], ["Ga", 0.6667, 0.1667, 0.4337], ["Ga", 0.8333, 0.5, 0.4337], ["Ga", 0.0, 0.8333, 0.4337], ["Ga", 1.0, 0.3333, 0.4337], ["N", 0.0, 0.5, 0.42], ["N", 0.1667, 0.8333, 0.42], ["N", 0.0, 0.0, 0.42], ["N", 0.1667, 0.3333, 0.42], ["N", 0.3333, 0.6667, 0.42], ["N", 0.3333, 0.1667, 0.42], ["N", 0.5, 0.5, 0.42], ["N", 0.6667, 0.8333, 0.42], ["N", 0.5, 0.0, 0.42], ["N", 0.6667, 0.3333, 0.42], ["N", 0.8333, 0.6667, 0.42], ["N", 0.8333, 0.1667, 0.42], ["Ga", 0.0, 0.5, 0.3781], ["Ga", 0.1667, 0.8333, 0.3781], ["Ga", 0.0, 0.0, 0.3781], ["Ga", 0.1667, 0.3333, 0.3781], ["Ga", 0.3333, 0.6667, 0.3781], ["Ga", 0.3333, 0.1667, 0.3781], ["Ga", 0.5, 0.5, 0.3781], ["Ga", 0.6667, 0.8333, 0.3781], ["Ga", 0.5, 0.0, 0.3781], ["Ga", 0.6667, 0.3333, 0.3781], ["Ga", 0.8333, 0.6667, 0.3781], ["Ga", 0.8333, 0.1667, 0.3781], ["N", 0.1667, 0.6667, 0.3644], ["N", 0.3333, 1.0, 0.3644], ["N", 0.1667, 0.1667, 0.3644], ["N", 0.3333, 0.5, 0.3644], ["N", 0.5, 0.8333, 0.3644], ["N", 0.5, 0.3333, 0.3644], ["N", 0.6667, 0.6667, 0.3644], ["N", 0.8333, 1.0, 0.3644], ["N", 0.6667, 0.1667, 0.3644], ["N", 0.8333, 0.5, 0.3644], ["N", 0.0, 0.8333, 0.3644], ["N", 1.0, 0.3333, 0.3644], ["H", 0.3333, 1.0, 0.3426], ["H", 0.1667, 0.1667, 0.3426], ["H", 0.3333, 0.5, 0.3426], ["H", 0.5, 0.8333, 0.3426], ["H", 0.6667, 0.6667, 0.3426], ["H", 0.6667, 0.1667, 0.3426], ["H", 0.8333, 0.5, 0.3426], ["H", 0.0, 0.8333, 0.3426], ["H", 1.0, 0.3333, 0.3426], ["Ga", 0.0001, 0.4998, 0.9997], ["Ga", 0.1655, 0.8314, 0.0008], ["Ga", 0.9986, 0.9987, 0.002], ["Ga", 0.1631, 0.3345, 0.9994], ["Ga", 0.3314, 0.666, 0.9983], ["Ga", 0.3331, 0.1733, 0.9993], ["Ga", 0.5012, 0.4988, 0.0001], ["Ga", 0.6635, 0.8291, 0.0006], ["Ga", 0.495, 0.9952, 0.0003], ["Ga", 0.6661, 0.3297, 0.0021], ["Ga", 0.8306, 0.6658, 0.9995], ["Ga", 0.8333, 0.1606, 0.9998], ["N", 0.1671, 0.6657, 0.0143], ["N", 0.3314, 0.0033, 0.0128], ["N", 0.1661, 0.1695, 0.0137], ["N", 0.3339, 0.5006, 0.0125], ["N", 0.497, 0.8303, 0.0135], ["N", 0.501, 0.3336, 0.0147], ["N", 0.6659, 0.6647, 0.0144], ["N", 0.8293, 0.9946, 0.0147], ["N", 0.665, 0.1607, 0.0136], ["N", 0.8328, 0.4994, 0.0133], ["N", 0.9991, 0.831, 0.0138], ["N", 0.9957, 0.3311, 0.0136], ["Ga", 0.1671, 0.6663, 0.0555], ["Ga", 0.3331, 0.001, 0.0551], ["Ga", 0.1672, 0.1678, 0.0554], ["Ga", 0.3336, 0.5006, 0.0548], ["Ga", 0.4993, 0.8324, 0.0553], ["Ga", 0.4999, 0.3335, 0.0558], ["Ga", 0.6668, 0.6664, 0.0556], ["Ga", 0.8324, 0.9993, 0.0559], ["Ga", 0.6667, 0.1654, 0.0554], ["Ga", 0.8338, 0.5005, 0.0552], ["Ga", 0.9997, 0.8326, 0.0555], ["Ga", 0.9994, 0.3331, 0.0552], ["N", 0.0, 0.5, 0.0693], ["N", 0.1667, 0.8333, 0.0693], ["N", 0.0, 0.0, 0.0693], ["N", 0.1667, 0.3333, 0.0693], ["N", 0.3333, 0.6667, 0.0693], ["N", 0.3333, 0.1667, 0.0693], ["N", 0.5, 0.5, 0.0693], ["N", 0.6667, 0.8333, 0.0693], ["N", 0.5, 0.0, 0.0693], ["N", 0.6667, 0.3333, 0.0693], ["N", 0.8333, 0.6667, 0.0693], ["N", 0.8333, 0.1667, 0.0693], ["Ga", 0.0, 0.5, 0.1112], ["Ga", 0.1667, 0.8333, 0.1112], ["Ga", 0.0, 0.0, 0.1112], ["Ga", 0.1667, 0.3333, 0.1112], ["Ga", 0.3333, 0.6667, 0.1112], ["Ga", 0.3333, 0.1667, 0.1112], ["Ga", 0.5, 0.5, 0.1112], ["Ga", 0.6667, 0.8333, 0.1112], ["Ga", 0.5, 0.0, 0.1112], ["Ga", 0.6667, 0.3333, 0.1112], ["Ga", 0.8333, 0.6667, 0.1112], ["Ga", 0.8333, 0.1667, 0.1112], ["N", 0.1667, 0.6667, 0.1249], ["N", 0.3333, 1.0, 0.1249], ["N", 0.1667, 0.1667, 0.1249], ["N", 0.3333, 0.5, 0.1249], ["N", 0.5, 0.8333, 0.1249], ["N", 0.5, 0.3333, 0.1249], ["N", 0.6667, 0.6667, 0.1249], ["N", 0.8333, 1.0, 0.1249], ["N", 0.6667, 0.1667, 0.1249], ["N", 0.8333, 0.5, 0.1249], ["N", 0.0, 0.8333, 0.1249], ["N", 1.0, 0.3333, 0.1249], ["Ga", 0.1667, 0.6667, 0.1667], ["Ga", 0.3333, 1.0, 0.1667], ["Ga", 0.1667, 0.1667, 0.1667], ["Ga", 0.3333, 0.5, 0.1667], ["Ga", 0.5, 0.8333, 0.1667], ["Ga", 0.5, 0.3333, 0.1667], ["Ga", 0.6667, 0.6667, 0.1667], ["Ga", 0.8333, 1.0, 0.1667], ["Ga", 0.6667, 0.1667, 0.1667], ["Ga", 0.8333, 0.5, 0.1667], ["Ga", 0.0, 0.8333, 0.1667], ["Ga", 1.0, 0.3333, 0.1667], ["N", 0.0, 0.5, 0.1804], ["N", 0.1667, 0.8333, 0.1804], ["N", 0.0, 0.0, 0.1804], ["N", 0.1667, 0.3333, 0.1804], ["N", 0.3333, 0.6667, 0.1804], ["N", 0.3333, 0.1667, 0.1804], ["N", 0.5, 0.5, 0.1804], ["N", 0.6667, 0.8333, 0.1804], ["N", 0.5, 0.0, 0.1804], ["N", 0.6667, 0.3333, 0.1804], ["N", 0.8333, 0.6667, 0.1804], ["N", 0.8333, 0.1667, 0.1804], ["Ga", 0.0, 0.5, 0.2223], ["Ga", 0.1667, 0.8333, 0.2223], ["Ga", 0.0, 0.0, 0.2223], ["Ga", 0.1667, 0.3333, 0.2223], ["Ga", 0.3333, 0.6667, 0.2223], ["Ga", 0.3333, 0.1667, 0.2223], ["Ga", 0.5, 0.5, 0.2223], ["Ga", 0.6667, 0.8333, 0.2223], ["Ga", 0.5, 0.0, 0.2223], ["Ga", 0.6667, 0.3333, 0.2223], ["Ga", 0.8333, 0.6667, 0.2223], ["Ga", 0.8333, 0.1667, 0.2223], ["N", 0.1667, 0.6667, 0.236], ["N", 0.3333, 1.0, 0.236], ["N", 0.1667, 0.1667, 0.236], ["N", 0.3333, 0.5, 0.236], ["N", 0.5, 0.8333, 0.236], ["N", 0.5, 0.3333, 0.236], ["N", 0.6667, 0.6667, 0.236], ["N", 0.8333, 1.0, 0.236], ["N", 0.6667, 0.1667, 0.236], ["N", 0.8333, 0.5, 0.236], ["N", 0.0, 0.8333, 0.236], ["N", 1.0, 0.3333, 0.236], ["H", 0.3333, 1.0, 0.2578], ["H", 0.1667, 0.1667, 0.2578], ["H", 0.3333, 0.5, 0.2578], ["H", 0.5, 0.8333, 0.2578], ["H", 0.6667, 0.6667, 0.2578], ["H", 0.6667, 0.1667, 0.2578], ["H", 0.8333, 0.5, 0.2578], ["H", 0.0, 0.8333, 0.2578], ["H", 1.0, 0.3333, 0.2578], ["O", 0.821, 0.6693, 0.6401], ["Ta", 0.5078, 0.8359, 0.6619], ["O", 0.7649, 0.4303, 0.8112], ["O", 0.191, 0.6728, 0.9151], ["O", 0.3363, 0.7268, 0.8075], ["O", 0.2153, 0.8304, 0.8385], ["O", 0.7187, 0.0261, 0.9117], ["O", 0.0155, 0.5279, 0.6382], ["O", 0.1746, 0.984, 0.6865], ["O", 0.6512, 0.7977, 0.9614], ["O", 0.4772, 0.9716, 0.7403], ["O", 0.3823, 0.2587, 0.9077], ["O", 0.5896, 0.8863, 0.7813], ["Ta", 0.5289, 0.3352, 0.9386], ["O", 0.268, 0.0842, 0.8622], ["Ta", 0.3142, 0.0215, 0.8276], ["O", 0.3468, 0.4324, 0.7931], ["O", 0.4784, 0.9659, 0.6385], ["Ta", 0.6096, 0.0909, 0.7161], ["O", 0.2105, 0.7958, 0.7579], ["O", 0.1535, 0.3581, 0.9606], ["Ta", 0.8796, 0.444, 0.8826], ["O", 0.8334, 0.5483, 0.7511], ["O", 0.4707, 0.4799, 0.6383], ["Ta", 0.0077, 0.2055, 0.6592], ["Ta", 0.0596, 0.0512, 0.778], ["Ta", 0.352, 0.4967, 0.6674], ["O", 0.3156, 0.6275, 0.7581], ["O", 0.6467, 0.8305, 0.6387], ["O", 0.534, 0.5, 0.9608], ["O", 0.1019, 0.2269, 0.7849], ["Ta", 0.1842, 0.6383, 0.8342], ["Mg", 0.9871, 0.6661, 0.9403], ["O", 0.5033, 0.3878, 0.7415], ["Mg", 0.3973, 0.5534, 0.8821], ["O", 0.0064, 0.621, 0.6888], ["O", 0.1841, 0.3472, 0.736], ["Ta", 0.0143, 0.9665, 0.7091], ["O", 0.5785, 0.6577, 0.9014], ["Mg", 0.8351, 0.5211, 0.6601], ["O", 0.8163, 0.1279, 0.9609], ["Ta", 0.4849, 0.4292, 0.8146], ["O", 0.1811, 0.0343, 0.8048], ["Mg", 0.2205, 0.2633, 0.9309], ["O", 0.6565, 0.4952, 0.9183], ["O", 0.0719, 0.1622, 0.6956], ["Ta", 0.2023, 0.4475, 0.7722], ["Ta", 0.6319, 0.0374, 0.8785], ["O", 0.472, 0.1091, 0.6885], ["Ta", 0.392, 0.8302, 0.7739], ["O", 0.4652, 0.2509, 0.818], ["Ta", 0.1432, 0.491, 0.9334], ["O", 0.1727, 0.3506, 0.6405], ["O", 0.6775, 0.2938, 0.7173], ["Ta", 0.6757, 0.4533, 0.7263], ["O", 0.3508, 0.2278, 0.961], ["O", 0.9393, 0.042, 0.7406], ["O", 0.9917, 0.0129, 0.9637], ["O", 0.9974, 0.5202, 0.851], ["Mg", 0.507, 0.3333, 0.6606], ["O", 0.7027, 0.4042, 0.8679], ["O", 0.685, 0.5267, 0.6897], ["O", 0.7626, 0.1837, 0.8067], ["Ta", 0.1486, 0.6471, 0.6665], ["Ta", 0.3824, 0.0921, 0.8935], ["O", 0.7719, 0.1371, 0.7372], ["Mg", 0.6508, 0.2656, 0.8364], ["O", 0.3547, 0.146, 0.6396], ["O", 0.9966, 0.3735, 0.7573], ["O", 0.8772, 0.9908, 0.8001], ["O", 0.1777, 0.0825, 0.745], ["O", 0.7672, 0.2168, 0.8691], ["Ta", 0.3196, 0.9931, 0.6649], ["O", 0.0146, 0.518, 0.9607], ["O", 0.2521, 0.963, 0.918], ["Ta", 0.9734, 0.2323, 0.7286], ["O", 0.5672, 0.1963, 0.9139], ["Ta", 0.3159, 0.8371, 0.9363], ["O", 0.2642, 0.4505, 0.912], ["O", 0.6445, 0.5766, 0.7967], ["O", 0.9349, 0.2763, 0.6922], ["O", 0.6737, 0.3583, 0.6413], ["Ta", 0.8866, 0.0274, 0.9341], ["Mg", 0.7156, 0.7125, 0.6673], ["O", 0.3286, 0.8187, 0.6811], ["O", 0.4754, 0.9711, 0.9603], ["O", 0.9475, 0.8048, 0.7837], ["O", 0.0061, 0.6216, 0.7965], ["O", 0.658, 0.9428, 0.8468], ["Mg", 0.9111, 0.3891, 0.7958], ["O", 0.3442, 0.6629, 0.639], ["Mg", 0.676, 0.5645, 0.8768], ["O", 0.8558, 0.1882, 0.6388], ["O", 0.1851, 0.823, 0.6402], ["O", 0.8335, 0.8453, 0.9187], ["O", 0.1667, 0.8157, 0.9612], ["O", 0.6443, 0.2939, 0.9629], ["Ta", 0.8282, 0.6228, 0.8101], ["O", 0.4943, 0.0836, 0.8563], ["O", 0.4881, 0.4913, 0.851], ["O", 0.3669, 0.36, 0.6874], ["Ta", 0.7214, 0.0012, 0.8083], ["O", 0.8297, 0.6695, 0.9599], ["O", 0.0341, 0.1473, 0.9135], ["Ta", 0.6807, 0.6822, 0.9359], ["O", 0.3152, 0.6739, 0.9585], ["O", 0.9792, 0.3902, 0.91], ["Mg", 0.6546, 0.1276, 0.9431], ["O", 0.2051, 0.5227, 0.6832], ["O", 0.8568, 0.8753, 0.6884], ["Mg", 0.3075, 0.2709, 0.7269], ["O", 0.4469, 0.9338, 0.9007], ["O", 0.4117, 0.9828, 0.7975], ["O", 0.913, 0.5994, 0.9019], ["O", 0.1192, 0.4721, 0.8064], ["O", 0.0102, 0.0593, 0.6397], ["O", 0.2881, 0.6147, 0.86], ["O", 0.9901, 0.8081, 0.7288], ["Ta", 0.0176, 0.7144, 0.7597], ["O", 0.5028, 0.6696, 0.6817], ["O", 0.6253, 0.971, 0.6887], ["O", 0.8178, 0.6753, 0.8455]]}, "definitions": "The barrier for holes is the channel's valence edge less the insulator's, and that for electrons is the insulator's conduction edge less the channel's. By our own rule, the glass's valence edge passes over one filled level for every 20 anions, which in oxides usually puts it 0.2 to 0.7 eV under the highest, and with nitrogen can put it further. Its conduction edge passes over up to as many empty levels that are spread over fewer than ten atoms.", "run_times": ["r²SCAN and HSE06 on the channel's crystal (4 atoms): 11 s on 16 vCPUs (Intel Xeon).", "melt, quench and vibrations of the glass with PET-MAD, 6 runs (104 atoms): 2,149 to 2,491 s each on 4 vCPUs (AMD EPYC).", "r²SCAN relaxation of the glass in the DFT code, 6 runs (104 atoms): 191 to 600 s each on 16 vCPUs (AMD EPYC, Intel Xeon).", "levels of the glass in the DFT code, once with HSE06 and twice with dielectric-dependent PBE0, 6 runs (104 atoms): 211 to 455 s each on 16 vCPUs (AMD EPYC, Intel Xeon).", "melt and quench of the insulator on the channel with PET-MAD, 10 runs (290 atoms): 574 to 5,122 s each on 16 vCPUs (AMD EPYC, Intel Xeon).", "r²SCAN relaxation of the stack in the DFT code, 10 runs (380 atoms): 436 to 2,173 s each on 16 vCPUs (AMD EPYC, Intel Xeon)."]}